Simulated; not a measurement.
{"what": "Decomposition of WOCl2 in the gas", "formula": "WOCl2", "about": "The first step by which one uncharged molecule falls into two, in the gas, which competes with atomic layer deposition. Routes of several steps, chains of radicals, reactions between molecules and those on surfaces weren't searched, and any of them can be far faster. The molecule is a precursor, a co-reactant or a possible by-product of a cycle that deposits a conductor, and may never have been made. Formulas show which atoms are joined, and no multiple bonds.", "method": {"program": "The DFT code, in Gaussian basis sets, with all electrons and scalar relativity (X2C), but for the values that are marked as in plane waves.", "search": "The learned potential OrbMol-v2 searched each species' shapes, conformers and spins. It also ranked the breaking of every bond outside a ring, and the usual eliminations, in which an atom or group moves through a ring of up to six to another that then leaves. It sought the saddles of up to six with low products. DFT followed the loss of each ligand from a metal, and what the potential found likeliest of the rest. Retro-ene steps, those that break two bonds of a ring, and most within one alkyl group weren't searched.", "structures": "The lowest few forms of each low spin, and the saddles, were relaxed in PBE0-D3(BJ), which also gave the harmonic vibrations. That used x2c-TZVPPall on C and H, and the energies' basis on other atoms.", "energies": "Single points on those structures, each with a search for lower electronic states, in x2c-TZVPPall (quadruple zeta from K on) with added diffuse functions, and with no counterpoise correction. Open shells are unrestricted, and so is a singlet where that lowers it. Each species has the spin that is lowest in ωB97M-V, which is the main method, and a saddle has the molecule's. ωB97M(2) is a double hybrid, which can fail badly for a partly filled d shell.", "CCSD(T)": "On restricted Hartree–Fock orbitals, in x2c-TZVPPall, plus MP2's change on going to x2c-QZVPPall with added diffuse functions. Hf to Hg instead have cc-pwCVTZ-PP and cc-pwCVQZ-PP, with core potentials. The valence is correlated, with any shells just under it. It isn't extrapolated to a complete basis.", "plane_waves": "Four functionals that are used on metals' surfaces are shown for comparison, and enter no rate. They are PAW single points on the same structures and spins, with 10 Å or more between periodic images, and cutoffs centred on 510 or 570 eV. RPBE has no dispersion, and optB88-vdW is close kin to rev-vdW-DF2, so their agreement shows little.", "thermal_terms": "An ideal gas of rigid rotors with unscaled harmonic vibrations, in one conformer. The entropy of modes under about 100 cm⁻¹ is damped by Grimme's formula. All the methods share these terms, and the spin–orbit shift.", "charges_and_bond_orders": "Intrinsic charges come from the DFT code's own form of intrinsic atomic orbitals, and bond orders are Wiberg–Mayer indices in similar orbitals.", "rates": "A channel with a saddle has transition-state theory's rate, with no tunnelling. One without is a rough ceiling, as no path was calculated: the equilibrium constant, times the rate at which its products would rejoin at every collision of hard spheres 5 Å across. That ceiling and kT/h cap every channel. A barrier to rejoining, a change of spin or the need to line up can make the real rate lower by powers of ten. Each is then slowed to 100 Pa of N2 by Lindemann and Hinshelwood's formula, with strong collisions and harmonic states. They're forward rates alone, and an error of 10 kJ/mol changes one 8-fold at 300 °C. The shared entropies' error can be tenfold too, and isn't in the spread."}, "check_against_measurements": "On 30 measured transition metals' bond enthalpies (nearly all to F, Cl or methyl, and none of them to Zr or Hf), ωB97M-V is off by a mean of 18 kJ/mol (4.8%), and passes the marks that were set beforehand. Against 5 measured rates of silanes' and aluminium alkyls' eliminations at high pressure, the rates were off by a mean factor of 18.1 in ωB97M-V, 19.8 in PBE0-D3(BJ) and 86.0 in r²SCAN-D4. As free-energy barriers, in ωB97M-V, 8 differences between them of over 0.2 eV (0.68 on average) were 29% off, and 100% had the right sign. So ωB97M-V missed our pass mark (tenfold, with differences under 50% off and 85% right in sign). No transition metal's rate was checked, nor the slowing at low pressure.", "searched": {"starts_of_the_molecule": 42, "channels_ranked_by_the_learned_potential": 3, "saddles_sought": 0, "saddles_that_it_found": 0}, "doubts": ["Some of these results are doubtful; see the notes after them."], "channels": [{"reaction": "WOCl2 → WOCl + Cl", "how": "a ligand leaves the metal", "products_less_the_molecule": {"enthalpy_at_298_K_kJ_per_mol": {"ωB97M-V": 451.6, "PBE0-D3(BJ)": 449.0, "r²SCAN-D4": 456.9, "ωB97M(2)": 449.3, "CCSD(T)": 440.8}, "agreement": "They agree on its sign, and span 16 kJ/mol, or 4% of ωB97M-V's.", "the_same_in_plane_waves": {"rev-vdW-DF2": 459.6, "r²SCAN+rVV10": 457.9, "optB88-vdW": 454.2, "RPBE": 431.7}, "spin–orbit_shift_within_those_kJ_per_mol (self-consistent two-component PBE0's)": -1.5, "PBE0-D3(BJ)_entropy_at_298_K_and_1_bar_J_per_mol_K": 132}, "ceiling_on_the_forward_rate_at_300_°C": {"log10_per_s_in_100_Pa_of_N2": {"ωB97M-V": -27.3, "PBE0-D3(BJ)": -27.1, "r²SCAN-D4": -27.8, "ωB97M(2)": -27.1, "CCSD(T)": -26.4}, "in_ωB97M-V": {"at_high_pressure": {"log10_per_s": -24.4, "Arrhenius_energy_kJ_per_mol": 451, "log10_of_the_prefactor_per_s": 16.7}, "log10_of_the_share_of_10_Pa_of_this_reactant_that_this_step_alone_would_split_at_equilibrium": -15.1}}}, {"reaction": "WOCl2 → WCl2 + O", "how": "a ligand leaves the metal", "products_less_the_molecule": {"enthalpy_at_298_K_kJ_per_mol": {"ωB97M-V": 724.1, "PBE0-D3(BJ)": 716.2, "r²SCAN-D4": 748.9, "ωB97M(2)": 755.0, "CCSD(T)": 741.1}, "agreement": "They agree on its sign, and span 39 kJ/mol, or 5% of ωB97M-V's.", "the_same_in_plane_waves": {"rev-vdW-DF2": 797.0, "r²SCAN+rVV10": 750.4, "optB88-vdW": 786.1, "RPBE": 747.7}, "spin–orbit_shift_within_those_kJ_per_mol (self-consistent two-component PBE0's)": -1.0, "PBE0-D3(BJ)_entropy_at_298_K_and_1_bar_J_per_mol_K": 138}, "ceiling_on_the_forward_rate_at_300_°C": {"log10_per_s_in_100_Pa_of_N2": {"ωB97M-V": -51.0, "PBE0-D3(BJ)": -50.3, "r²SCAN-D4": -53.2, "ωB97M(2)": -53.8, "CCSD(T)": -52.5}, "in_ωB97M-V": {"at_high_pressure": {"log10_per_s": -48.8, "Arrhenius_energy_kJ_per_mol": 723, "log10_of_the_prefactor_per_s": 17.1}, "log10_of_the_share_of_10_Pa_of_this_reactant_that_this_step_alone_would_split_at_equilibrium": -27.4}}}], "these_channels_together": {"conditions": "10 Pa of the vapour in 100 Pa of N2. In ωB97M-V at 300 °C the fastest is WOCl2 → WOCl + Cl, which has only a ceiling. It's for single molecules, with no oligomer counted.", "fastest_of_them_at_300_°C": "the same in every method", "log10_of_the_ceiling_on_the_forward_rate_per_s": {"100 °C": {"ωB97M-V": -48.7, "PBE0-D3(BJ)": -48.4, "r²SCAN-D4": -49.5, "ωB97M(2)": -48.4, "CCSD(T)": -47.3}, "200 °C": {"ωB97M-V": -35.7, "PBE0-D3(BJ)": -35.5, "r²SCAN-D4": -36.3, "ωB97M(2)": -35.5, "CCSD(T)": -34.6}, "300 °C": {"ωB97M-V": -27.3, "PBE0-D3(BJ)": -27.1, "r²SCAN-D4": -27.8, "ωB97M(2)": -27.1, "CCSD(T)": -26.4}, "400 °C": {"ωB97M-V": -21.5, "PBE0-D3(BJ)": -21.3, "r²SCAN-D4": -21.9, "ωB97M(2)": -21.3, "CCSD(T)": -20.7}}, "spread_across_methods_in_powers_of_ten": {"100 °C": 2.2, "200 °C": 1.7, "300 °C": 1.4, "400 °C": 1.2}, "°C_at_which_the_ceiling_on_the_forward_rate_reaches_0.01_per_s": {"ωB97M-V": "over 800", "PBE0-D3(BJ)": "over 800", "r²SCAN-D4": "over 800", "ωB97M(2)": "over 800", "CCSD(T)": "over 800"}, "°C_at_which_WOCl2 → WOCl + Cl_alone_would_split_1%_of_10_Pa_of_its_reactant_at_equilibrium": {"ωB97M-V": "over 800", "PBE0-D3(BJ)": "over 800", "r²SCAN-D4": "over 800", "ωB97M(2)": "over 800", "CCSD(T)": "over 800"}}, "species": [{"species": "WOCl2", "spin_in_ωB97M-V": "triplet", "spins_relaxed_in_DFT": ["singlet", "triplet"], "other_low_spins'_electronic_energies_over_it_kJ_per_mol": {"broken-symmetry singlet": {"ωB97M-V": 3.5, "PBE0-D3(BJ)": 13.2, "r²SCAN-D4": 1.9, "ωB97M(2)": 2.5}}, "in_PBE0-D3(BJ)": {"ligands": [{"ligand": "Cl", "count": 2, "distances_Å": {"W–Cl": [2.263]}, "summed_bond_order": 0.88, "intrinsic_charge_e": -0.38}, {"ligand": "O", "count": 1, "distances_Å": {"W–O": [1.67]}, "summed_bond_order": 2.04, "intrinsic_charge_e": -0.49}], "centre's_charge_e": {"intrinsic": 1.24, "Bader": 1.99}, "dipole_moment_D": 0.73, "highest_filled_level_eV": -6.88, "orbital_gap_eV": 3.46, "zero_point_energy_kJ_per_mol": 13.6, "entropy_at_298_K_J_per_mol_K": 343, "atoms_Å": "W 0.000 0.000 0.000; Cl 0.480 1.048 1.947; Cl -2.112 -0.182 -0.791; O 1.251 -0.664 -0.885"}}, {"species": "WOCl", "spin_in_ωB97M-V": "quartet", "spins_relaxed_in_DFT": ["doublet", "quartet"], "other_low_spins'_electronic_energies_over_it_kJ_per_mol": {"broken-symmetry doublet": {"ωB97M-V": 44.9, "PBE0-D3(BJ)": 54.4, "r²SCAN-D4": 35.9, "ωB97M(2)": 51.5}}, "in_PBE0-D3(BJ)": {"ligands": [{"ligand": "Cl", "count": 1, "distances_Å": {"W–Cl": [2.291]}, "summed_bond_order": 0.81, "intrinsic_charge_e": -0.46}, {"ligand": "O", "count": 1, "distances_Å": {"W–O": [1.682]}, "summed_bond_order": 2.06, "intrinsic_charge_e": -0.53}], "centre's_charge_e": {"intrinsic": 0.99, "Bader": 1.51}, "atoms_Å": "W 0.000 0.000 0.000; Cl -2.239 -0.107 -0.472; O 1.468 -0.694 -0.438"}}, {"species": "Cl", "spin_in_ωB97M-V": "doublet"}, {"species": "WCl2", "spin_in_ωB97M-V": "quintet", "spins_relaxed_in_DFT": ["singlet", "triplet", "quintet"], "other_low_spins'_electronic_energies_over_it_kJ_per_mol": {"triplet": {"ωB97M-V": 7.2, "PBE0-D3(BJ)": 47.4, "r²SCAN-D4": 54.5, "ωB97M(2)": 9.5}, "broken-symmetry singlet": {"ωB97M-V": 41.3, "PBE0-D3(BJ)": 70.6, "r²SCAN-D4": 48.7, "ωB97M(2)": 45.5}}, "in_PBE0-D3(BJ)": {"ligands": [{"ligand": "Cl", "count": 2, "distances_Å": {"W–Cl": [2.256]}, "summed_bond_order": 0.96, "intrinsic_charge_e": -0.38}], "centre's_charge_e": {"intrinsic": 0.75, "Bader": 1.17}, "atoms_Å": "W 0.000 0.000 0.000; Cl 0.679 2.104 0.453; Cl -0.266 -1.449 -1.709"}}, {"species": "O", "spin_in_ωB97M-V": "triplet", "other_low_spins'_electronic_energies_over_it_kJ_per_mol": {"broken-symmetry singlet": {"ωB97M-V": 85.8, "PBE0-D3(BJ)": 72.3, "r²SCAN-D4": 61.5, "ωB97M(2)": 87.5}}}], "relaxed_again_in_plane_waves": {"method": "From the same search, relaxed in rev-vdW-DF2 with the spin held, and with vibrations by finite differences. Its entropy is harmonic, at 1 bar, with softer modes raised to 50 cm⁻¹.", "species": [{"species": "WOCl2", "in_rev-vdW-DF2": {"spin": "triplet", "entropy_at_298_K_J_per_mol_K": 347, "wavenumbers_cm⁻¹_(imaginary_as_negative)": "94 99 181 384 399 1017"}, "other_low_spins'_electronic_energies_over_it_kJ_per_mol": {"singlet": {"rev-vdW-DF2": -1.8, "r²SCAN+rVV10": 2.5, "optB88-vdW": -1.8, "RPBE": 9.8}}, "the_singlet_was_relaxed_as_a_closed_shell_and_its_energy_has_opposed_spins_in": ["rev-vdW-DF2", "r²SCAN+rVV10", "optB88-vdW", "RPBE"]}]}, "notes_on_the_results": {"doubts": ["In ωB97M-V the broken-symmetry singlet of WOCl2 is only 4 kJ/mol higher, which is too little to be sure of its spin.", "In ωB97M-V the triplet of WCl2 is only 7 kJ/mol higher, which is too little to be sure of its spin."]}, "run_times": ["search over shapes, conformers and spins, with the learned potential OrbMol-v2, 3 runs (3 to 4 atoms): 10 to 31 s each on 4 vCPUs (AMD EPYC).", "rev-vdW-DF2 relaxations and vibrations in plane waves, in the DFT code (4 atoms): 1,624 s on 8 vCPUs (AMD EPYC).", "single points in four functionals in plane waves, in the DFT code, 8 runs (1 to 4 atoms): 57 to 813 s each on 8 vCPUs (AMD EPYC, Intel Xeon).", "PBE0-D3(BJ) relaxations and vibrations, in the DFT code, 5 runs (1 to 4 atoms): 5 to 1,964 s each on 4 vCPUs (AMD EPYC).", "single points in four functionals, with PBE0's charges and bond orders, in the DFT code, 10 runs (1 to 4 atoms): 4 to 292 s each on 4 vCPUs (AMD EPYC).", "survey of the ways to fall apart, with the learned potential OrbMol-v2 (4 atoms): 18 s on 4 vCPUs (Intel Xeon).", "PBE0 single points without and with spin–orbit coupling, in the DFT code, 5 runs (1 to 4 atoms): 3 to 40 s each on 4 vCPUs (AMD EPYC).", "CCSD(T) in a triple-zeta basis, and MP2 in a quadruple-zeta one, in the DFT code, 3 runs (3 to 4 atoms): 46 to 140 s each on 8 vCPUs (AMD EPYC).", "CCSD(T) in a triple-zeta basis, and MP2 in a quadruple-zeta one, in the DFT code, 2 runs (1 atoms): 3 s each on 4 vCPUs (AMD EPYC)."]}